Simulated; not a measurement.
{"formula": "Ca7MnN6", "space_group": "Pbcn", "property": "Bader charges", "method": {"name": "r²SCAN, with Bader's analysis of the density", "program": "our DFT code", "known_error": "In our tests on over 100 crystals, our DFT code's and VASP's mean charges of an element differed by 0.01 e in the median, and by about 0.3 e at most, in perchlorates, where our DFT code's match a calculation with all the electrons."}, "notes": ["Sites are numbered by element in the order of the structure's list, and are given only where an element's atoms differ by 0.05 e or more.", "A Bader charge is not an oxidation state: in a salt it's usually smaller, and in an alloy it also counts how the atoms share the space.", "Our own script averages the atoms' charges, and gives any maximum of the density on a bond between two like atoms of a non-metal or metalloid to those atoms.", "The remaining notes are on the crystal's structure and ground state.", "r²SCAN can choose the wrong magnetic order, or give one to a crystal that really has none."], "caution": "The crystal's structure or ground state is in some doubt; see the notes after the results.", "structure": {"cell": {"a": 10.754, "b": 6.229, "c": 12.915}, "sites": [["Ca", "4c", 0, 0.0548, 0.25], ["Ca", "8d", 0.0391, 0.2285, 0.522], ["Ca", "8d", 0.204, 0.389, 0.1213], ["Ca", "8d", 0.2312, 0.3527, 0.8735], ["Mn", "4c", 0, 0.5611, 0.25], ["N", "8d", 0.0548, 0.3774, 0.3522], ["N", "8d", 0.1264, 0.2566, 0.7078], ["N", "8d", 0.1675, 0.0946, 0.9972]], "relaxed_in": "r²SCAN", "starting_structure": "a calculated one from the Materials Project"}, "values": {"mean_charges_e": {"Ca": 1.39, "Mn": 1.4, "N": -1.85}, "charges_of_unlike_sites_e": {"N1": -1.76, "N2": -1.79, "N3": -2.01}, "mean_basin_volumes_Å3": {"Ca": 13.3, "Mn": 8.9, "N": 19.1}}, "ground_state": {"method": "r²SCAN", "program": "our DFT code", "energy_above_hull_meV_per_atom": 48, "magnetic_order": "antiferromagnetic"}, "notes_on_the_results": {"notes": ["The remaining notes are on the crystal's structure and ground state.", "Without a U, the gap in r²SCAN of a compound with moments on an open d shell can be several times too narrow."]}, "run_times": {"this_property": ["Our DFT code, r²SCAN single point with Bader charges (112 atoms, 48 k-points, spin-polarised): 62 min on 16 vCPUs (AMD EPYC)."]}}